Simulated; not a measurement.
{"formula": "MnRh4Ir", "space_group": "Cmmm", "property": "Bader charges", "method": {"name": "r²SCAN, with Bader's analysis of the density", "program": "our DFT code", "known_error": "In our tests on over 100 crystals, our DFT code's and VASP's mean charges of an element differed by 0.01 e in the median, and by about 0.3 e at most, in perchlorates, where our DFT code's match a calculation with all the electrons."}, "notes": ["A Bader charge is not an oxidation state: in a salt it's usually smaller, and in an alloy it also counts how the atoms share the space.", "Our own script averages the atoms' charges, and gives any maximum of the density on a bond between two like atoms of a non-metal or metalloid to those atoms.", "Electrons between the atoms, as in an electride, count as an atom's unless the density has a maximum there.", "The values leave out spin–orbit coupling.", "The remaining notes are on the crystal's structure and ground state.", "r²SCAN can give a metal moments that are too large, or that the real one lacks, and can choose the wrong order."], "structure": {"cell": {"a": 3.799, "b": 11.443, "c": 3.793}, "sites": [["Mn", "2a", 0, 0, 0], ["Rh", "4i", 0, 0.3331, 0], ["Rh", "4j", 0, 0.1653, 0.5], ["Ir", "2c", 0.5, 0, 0.5]], "relaxed_in": "r²SCAN", "starting_structure": "a calculated one from the Alexandria database"}, "values": {"mean_charges_e": {"Mn": 0.94, "Rh": -0.12, "Ir": -0.47}, "mean_basin_volumes_Å3": {"Mn": 9.5, "Rh": 14.1, "Ir": 16.5}}, "ground_state": {"method": "r²SCAN", "program": "our DFT code", "energy_above_hull_meV_per_atom": 14, "magnetic_order": "ferromagnetic"}, "run_times": {"this_property": ["Our DFT code, r²SCAN single point with Bader charges (6 atoms, 972 k-points, spin-polarised): 89 s on 4 vCPUs (AMD EPYC)."]}}